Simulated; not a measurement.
{"formula": "La4Zn2Al", "space_group": "R-3m", "property": "Bader charges", "method": {"name": "r²SCAN, with Bader's analysis of the density", "program": "our DFT code", "known_error": "In our tests on over 100 crystals, our DFT code's and VASP's mean charges of an element differed by 0.01 e in the median, and by about 0.3 e at most, in perchlorates, where our DFT code's match a calculation with all the electrons."}, "notes": ["Sites are numbered by element in the order of the structure's list, and are given only where an element's atoms differ by 0.05 e or more.", "A Bader charge is not an oxidation state: in a salt it's usually smaller, and in an alloy it also counts how the atoms share the space.", "Our own script averages the atoms' charges, and gives any maximum of the density on a bond between two like atoms of a non-metal or metalloid to those atoms.", "Electrons between the atoms, as in an electride, count as an atom's unless the density has a maximum there."], "caution": "The crystal's structure or ground state is in some doubt; see the notes after the results.", "structure": {"cell": {"a": 5.251, "c": 25.439}, "sites": [["La", "6c", 0, 0, 0.1302], ["La", "6c", 0, 0, 0.3825], ["Zn", "6c", 0, 0, 0.2559], ["Al", "3a", 0, 0, 0]], "relaxed_in": "r²SCAN", "starting_structure": "a calculated one from the Alexandria database"}, "values": {"mean_charges_e": {"La": 0.92, "Zn": -1.33, "Al": -1.03}, "charges_of_unlike_sites_e": {"La1": 0.8, "La2": 1.05}, "mean_basin_volumes_Å3": {"La": 28.8, "Zn": 29.2, "Al": 28.6}}, "ground_state": {"method": "r²SCAN", "program": "our DFT code", "energy_above_hull_meV_per_atom": 91, "magnetic_order": "antiferromagnetic", "kind_of_order_is_decided_in_this_method": false}, "notes_on_the_results": {"notes": ["The remaining notes are on the crystal's structure and ground state.", "The magnetic order is undecided, since the lowest states are too close to rank with confidence. DFT often gives a metal weak moments that the real one lacks, so this one's may not be real."]}, "run_times": {"this_property": ["Our DFT code, r²SCAN single point with Bader charges (14 atoms, 256 k-points, spin-polarised): 60 s on 16 vCPUs (Intel Xeon)."]}}